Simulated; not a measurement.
{"formula": "TiVC2", "space_group": "P6_3/mmc", "property": "Bader charges", "method": {"name": "r²SCAN, with Bader's analysis of the density", "program": "our DFT code", "known_error": "In our tests on over 100 crystals, our DFT code's and VASP's mean charges of an element differed by 0.01 e in the median, and by about 0.3 e at most, in perchlorates, where our DFT code's match a calculation with all the electrons."}, "notes": ["A Bader charge is not an oxidation state: in a salt it's usually smaller, and in an alloy it also counts how the atoms share the space.", "Our own script averages the atoms' charges, and gives any maximum of the density on a bond between two like atoms of a non-metal or metalloid to those atoms.", "Electrons between the atoms, as in an electride, count as an atom's unless the density has a maximum there."], "caution": "The crystal's structure or ground state is in some doubt; see the notes after the results.", "structure": {"cell": {"a": 2.995, "c": 9.782}, "sites": [["Ti", "2a", 0, 0, 0], ["V", "2c", "1/3", "2/3", 0.25], ["C", "4f", "1/3", "2/3", 0.6289]], "relaxed_in": "r²SCAN", "starting_structure": "a calculated one from the Alexandria database"}, "values": {"mean_charges_e": {"Ti": 1.77, "V": 1.55, "C": -1.66}, "mean_basin_volumes_Å3": {"Ti": 7.6, "V": 7.9, "C": 11.2}}, "ground_state": {"method": "r²SCAN", "program": "our DFT code", "energy_above_hull_meV_per_atom": 85, "magnetic_order": "ferromagnetic"}, "notes_on_the_results": {"notes": ["The remaining notes are on the crystal's structure and ground state.", "Another structure of this formula, one from the Materials Project in space group R-3m, lies 61 meV per atom below the crystal.", "DFT often gives a metal weak moments that the real one lacks, so this one's may not be real."]}, "run_times": {"this_property": ["Our DFT code, r²SCAN single point with Bader charges (8 atoms, 1,734 k-points, spin-polarised): 41 s on 4 vCPUs (AMD EPYC)."]}}